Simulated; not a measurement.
{"formula": "KNa2RuCl6", "space_group": "R3", "property": "refractive index and optical absorption", "method": {"name": "r²SCAN+rVV10 by independent particles, moved to HSE06's gap, without excitons, local fields, phonons or spin–orbit coupling", "program": "dft", "known_error": "We have no test on magnets, and in our tests on 54 other crystals with direct gaps over 1.2 eV, it missed the refractive index measured below the gap by 3% on average."}, "notes": ["The onsets share the error of HSE06's gap. In our one test on a magnet of a 4d or 5d metal HSE06's gap was about 2 eV wider than the measured one, and in 44 magnetic insulators of 3d metals it missed by 0.7 eV on average.", "The remaining notes are on the crystal's structure and ground state.", "Without a U, the gap in r²SCAN+rVV10 of a compound with moments on an open d shell can be several times too narrow.", "r²SCAN+rVV10 can choose the wrong magnetic order, or give one to a crystal that really has none."], "caution": "Some of these results are doubtful; see the notes after them.", "structure": {"cell": {"a": 6.826, "c": 18.563}, "sites": [["K", "3a", 0, 0, 0], ["Na", "3a", 0, 0, 0.1906], ["Na", "3a", 0, 0, 0.7085], ["Ru", "3a", 0, 0, 0.5152], ["Cl", "9b", 0.0465, 0.3745, 0.1088], ["Cl", "9b", 0.0709, 0.6922, 0.2591]], "relaxed_in": "r²SCAN+rVV10", "starting_structure": "a calculated one from the Alexandria database"}, "values": {"refractive_index_at_long_wavelengths": 1.76, "electronic_permittivity": 3.09, "refractive_index_at_589_nm": 1.83, "refractive_index_at_589_nm_by_polarisation": {"across c": 1.81, "along c": 1.87}, "birefringence_at_long_wavelengths": 0.02, "birefringence_at_589_nm": 0.071, "abbe_number": null, "onset_of_direct_absorption_at_1_per_μm_eV": 2.22, "onset_above_band_gap_eV": 0.03, "onset_of_direct_absorption_at_10_per_μm_eV": 4.5, "direct_absorption_at_589_nm_per_μm": 0, "efficiency_of_an_ideal_solar_cell_0.5_μm_thick_by_direct_absorption_percent": 8.4}, "ground_state": {"method": "r²SCAN+rVV10", "program": "dft", "energy_above_hull_meV_per_atom": 66, "magnetic_order": "antiferromagnetic", "kind_of_order_is_decided_in_this_method": false}, "notes_on_the_results": {"notes": ["Every transition is moved up by 1.52 eV, which makes the least direct gap 2.19 eV, as in HSE06. That is also its band gap.", "The transition across r²SCAN+rVV10's least direct gap is forbidden or nearly so: its Kane energy 2|p|²/m is under 0.01 eV. No transition at that point up to 3.0 eV higher has a mean Kane energy of 1 eV.", "Some polarisation reaches 1 per μm at 2.19 eV, and each has done so by 2.68 eV. But they don't all reach it at once until 3.43 eV. By axis, it is first reached at 2.24 eV across c and 2.20 eV along c.", "Up to 9 eV, the mean ε₂, smoothed by 0.1 eV, has peaks of 1.3 at 4.7 eV, 3.8 at 6.2 eV and 5.5 at 7.5 eV.", "The mean index rises by 0.0101 from 656 to 486 nm, for an Abbe number of 82.8, which doesn't count, since the crystal absorbs at or near those wavelengths.", "Sunlight (AM1.5G) offers 10.8 mA/cm² above the band gap of 2.19 eV, of which a film 500 nm thick on a mirror, with no reflection at its front, absorbs 4.9. With only the radiative loss of a perfect absorber with that gap, a film's efficiency would be 8.4%. That is as uncertain as the absorption near the edge.", "The shift exceeds the gap that it corrects, so the strength of the absorption near the edge is uncertain. Where that absorption is strong, the index is uncertain too, even at long wavelengths. In a magnet one shift for all transitions is crude, and those within an ion's own shell, which colour many such crystals, are missing. Its magnetic order, with its orbitals, has less symmetry than the given structure, and so adds to any difference between polarisations. Domains, or warmth, would average that part out.", "The order of its spins splits polarisations that the given structure makes alike, so the spread of the onsets is unsure, and the birefringence may owe something to that order.", "The remaining notes are on the crystal's structure and ground state.", "The magnetic order is undecided, since the lowest states are too close to rank with confidence.", "The gap depends on the order: in r²SCAN+rVV10 and on the same k-points, another state, with a net moment of 1.0 μB per formula unit, has a gap that is 0.11 eV narrower.", "In its magnetic order, a distortion strains the crystal by up to 0.8% and shifts atoms by up to 0.03 Å, which is averaged out in the structure that is given.", "The ground state leaves out spin–orbit coupling, which is strong on Ru, and can change or remove the moments, and with them the order and any gap."]}, "run_times": {"this_property": ["HSE06 single point with band energies (20 atoms, 18 k-points, bands at 6 k-points, spin-polarised): 2.0 min on 16 vCPUs (Intel Xeon).", "r²SCAN+rVV10 single point with independent-particle optics (20 atoms, 90 k-points, 186 bands, k·p interpolation between the k-points, spin-polarised): 4.3 min on 16 vCPUs (Intel Xeon).", "r²SCAN+rVV10 single point with independent-particle optics (20 atoms, 90 k-points, 1 k-point for the optics, 40 empty bands, spin-polarised): 5.7 min on 16 vCPUs (Intel Xeon).", "Together these used 3.2 vCPU-hours."]}}